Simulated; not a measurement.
{"series": "Loss of X from Zr(OtBu)X3 as a radical, in the gas", "what_changes": "the ligand X", "about": "These values are gathered from the members' own records, and the series may have further members that aren't given here. A pair of members is compared in the methods that have both. The methods disagree on it if two put it in opposite orders, each by more than any stated margin, and it's otherwise too close to tell if one is within that margin. Signs are counted likewise. A percentage is null where the mean size is within the margin. Agreement between methods doesn't show that they're right.", "quantities": [{"quantity": "the reaction's enthalpy at 298 K, in kJ/mol", "methods_and_checks": ["Single points, in Gaussian bases, on PBE0-D3(BJ) structures, with shared vibrational and spin–orbit terms. CCSD(T) is in a triple-zeta basis, with MP2's correction to quadruple zeta. A member may never have been made. The check that follows covers only the members that are marked as within it. On 30 measured transition metals' bond enthalpies (nearly all to F, Cl or methyl, and none of them to Zr or Hf), ωB97M-V is off by a mean of 18 kJ/mol (4.8%), and passes the marks that were set beforehand."], "members": [{"member": "ZrCl3(OtBu) (X = Cl)", "ωB97M-V": 487.2, "PBE0-D3(BJ)": 485.0, "r²SCAN-D4": 490.8, "ωB97M(2)": 485.7, "CCSD(T)": 482.0}, {"member": "Zr(NMe2)3(OtBu) (X = NMe2, dimethylamido)", "ωB97M-V": 366.8, "PBE0-D3(BJ)": 350.7, "r²SCAN-D4": 340.5, "ωB97M(2)": 369.5, "CCSD(T)": 369.8}, {"member": "Zr(OMe)3(OtBu) (X = OMe, methoxo)", "ωB97M-V": 465.5, "PBE0-D3(BJ)": 447.9, "r²SCAN-D4": 443.1, "ωB97M(2)": 467.7, "CCSD(T)": 472.6}], "agreement": {"margin": 4.0, "all methods": {"on_each_member's_sign": {"agree": 3, "disagree": 0}, "on_each_pair's_order": {"agree": 3, "disagree": 0}}, "PBE0-D3(BJ) against ωB97M-V": {"on_each_member's_sign": {"agree": 3, "disagree": 0}, "on_each_pair's_order": {"agree": 3, "disagree": 0}, "mean_difference": -12.0, "mean_absolute_difference_as_percent_of_the_mean_size": 2.7, "mean_absolute_difference_in_changes_between_members_as_percent_of_their_mean_size": 12.8}, "r²SCAN-D4 against ωB97M-V": {"on_each_member's_sign": {"agree": 3, "disagree": 0}, "on_each_pair's_order": {"agree": 3, "disagree": 0}, "mean_difference": -15.0, "mean_absolute_difference_as_percent_of_the_mean_size": 4.0, "mean_absolute_difference_in_changes_between_members_as_percent_of_their_mean_size": 24.8}, "ωB97M(2) against ωB97M-V": {"on_each_member's_sign": {"agree": 3, "disagree": 0}, "on_each_pair's_order": {"agree": 3, "disagree": 0}, "mean_difference": 1.13, "mean_absolute_difference_as_percent_of_the_mean_size": 0.5, "mean_absolute_difference_in_changes_between_members_as_percent_of_their_mean_size": 3.5}, "CCSD(T) against ωB97M-V": {"on_each_member's_sign": {"agree": 3, "disagree": 0}, "on_each_pair's_order": {"agree": 3, "disagree": 0}, "mean_difference": 1.63, "mean_absolute_difference_as_percent_of_the_mean_size": 1.2, "mean_absolute_difference_in_changes_between_members_as_percent_of_their_mean_size": 10.2}}}, {"quantity": "the length of the bond that breaks, in Å", "methods_and_checks": ["Relaxed in PBE0-D3(BJ), in the DFT code. On 33 measured gas-phase bond lengths, PBE0-D3(BJ) is off by a mean of 0.009 Å (0.5%), and passes the marks that were set beforehand."], "members": [{"member": "ZrCl3(OtBu) (X = Cl)", "PBE0-D3(BJ)": 2.347}, {"member": "Zr(NMe2)3(OtBu) (X = NMe2, dimethylamido)", "PBE0-D3(BJ)": 2.047}, {"member": "Zr(OMe)3(OtBu) (X = OMe, methoxo)", "PBE0-D3(BJ)": 1.927}]}]}